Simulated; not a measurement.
{"formula": "LaMg2NbN4", "space_group": "Pmn2_1", "property": "surface energy and band edges", "of": {"face": "(0 0 1)", "terminations": ["2 N, with N at 0.40 Å beneath it as cut", "N, with Mg2Nb at 1.96 Å beneath it as cut"]}, "method": {"name": "r²SCAN on a slab", "program": "dft"}, "notes": ["The cut parts a slightly buckled plane of atoms, and a face that ends in the whole plane can have very different values.", "The cut breaks 9.1 Mg–N (2.09 to 2.12 Å) and 6.8 La–N (2.42 to 2.92 Å) bonds per nm², for the two new faces together.", "The slab's two sides differ, so its energy and stress are their means, and any pair of numbers is in the order of the terminations.", "The slab is bare and stoichiometric. A learned potential (PET-OMat) chose its cut.", "The remaining notes are on the crystal's structure and ground state.", "The gap in r²SCAN is typically 20 to 30% too narrow, by our tests."], "caution": "Some of these results are doubtful; see the notes after them.", "values": {"mean_surface_energy_J_per_m2": null, "ionisation_energy_eV": null, "electron_affinity_eV": null}, "structure": {"cell": {"a": 7.4, "b": 5.938, "c": 5.465}, "sites": [["La", "2a", 0, 0.1776, 0], ["Mg", "4b", 0.2493, 0.3316, 0.4846], ["Nb", "2a", 0, 0.8056, 0.4797], ["N", "2a", 0, 0.1352, 0.5322], ["N", "2a", 0, 0.786, 0.1245], ["N", "4b", 0.2162, 0.6608, 0.6055]], "relaxed_in": "r²SCAN", "starting_structure": "a calculated one from the Alexandria database", "slab": {"atoms": 48, "thickness_A": 16.4, "surface_cell": {"a": 5.94, "b": 7.4, "gamma": 90.0}}}, "ground_state": {"method": "r²SCAN", "program": "dft", "energy_above_hull_meV_per_atom": 10, "magnetic_order": "none"}, "notes_on_the_results": {"notes": ["As cut, the slab has an electric field inside, from a polar cut or from charge that passes between its sides, and it wasn't relaxed. Another termination of this face needn't have one. Such a field tilts a slab's levels, and makes its energy depend on its thickness. So its figures are unreliable, and none is given as a value."], "on_the_method": {"known_error": "None applies, since it gives no value."}}, "run_times": {"this_property": ["The learned potential PET-OMat, first guess at the structure, which DFT may not use (16 atoms): 15 s on 4 vCPUs (AMD EPYC).", "The learned potential PET-OMat, screening and relaxations of candidate slabs, 4 runs (at most 128 atoms): from 65 s (1 face) to 7.2 min (13 faces) on 16 vCPUs, summing to 13 min.", "r²SCAN relaxation in a fixed cell, 6 runs (cell with vacuum): from 18 s (32 atoms, 9 k-points, 5 steps) to 2.5 min (144 atoms, 5 k-points, 6 steps) on 16 vCPUs (AMD EPYC), summing to 5.3 min.", "r²SCAN single point, 7 runs: from 14 s (16 atoms, 60 k-points) to 42 s (16 atoms, 240 k-points) on 4 vCPUs (AMD EPYC), summing to 2.8 min.", "r²SCAN single point, 13 runs: from 14 s (48 atoms, 6 k-points, cell with vacuum) to 4.8 min (96 atoms, 40 k-points, cell with vacuum) on 16 vCPUs (AMD EPYC), summing to 17 min.", "r²SCAN single point with band energies, 3 runs (12 k-points, cell with vacuum): from 53 s (48 atoms, bands at 22 k-points) to 6.5 min (144 atoms, bands at 13 k-points) on 16 vCPUs (AMD EPYC), summing to 9.3 min.", "r²SCAN single point with band energies, 2 runs (16 atoms, bands at 1 k-point): 12 s (36 k-points) and 15 s (54 k-points) on 4 vCPUs (AMD EPYC).", "HSE06 single point with band energies (16 atoms, 54 k-points, bands at 2 k-points): 25 s on 16 vCPUs (AMD EPYC).", "HSE06 single point, 3 runs (cell with vacuum): from 44 s (32 atoms, 6 k-points) to 5.3 min (96 atoms, 3 k-points) on 16 vCPUs (AMD EPYC), summing to 7.3 min.", "Together these used 14 vCPU-hours.", "These runs were for 5 cuts of its faces together."]}}